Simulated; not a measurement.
{"formula": "BaSeO4", "space_group": "Pnma", "property": "Seebeck coefficient against doping and temperature", "of": {"carriers": "holes"}, "method": {"name": "Boltzmann equation at a constant relaxation time, on r²SCAN's bands with spin–orbit coupling", "program": "The DFT code and BoltzTraP2 26.3.1", "known_error": "In our only tests with gaps over 1 eV in r²SCAN, on three oxides and TiCoSb, whose gaps reach 2.2 eV, it fell short of all 14 measured coefficients, typically by a third. Our checks add no k-points between the lines that a note describes, so a value can occasionally be off by several times what they show, above all where many bands cross near an edge, as in a supercell."}, "notes": ["Each mass is that of one parabolic band with as many holes and the same conductivity or Seebeck coefficient.", "The values without an axis are for grains of all orientations side by side.", "While one sign of carrier conducts, the coefficient depends on how the relaxation time changes with energy, and not on its length. The second set of values has scattering in proportion to the density of states, which in doped crystals missed measurements by more, nearly always falling short, and sometimes had the wrong sign.", "Doping only moves the Fermi level in the static crystal's bands, which is crude at 10²¹ per cm³. Phonon drag and polarons are left out, and whether the crystal can be so doped or so heated isn't calculated.", "The remaining notes are on the crystal's structure and ground state.", "The gap in r²SCAN is typically 20 to 30% too narrow, by our tests."], "caution": "Some of these results are doubtful; see the notes after them.", "structure": {"cell": {"a": 9.043, "b": 5.694, "c": 7.383}, "sites": [["Ba", "4c", 0.1819, 0.25, 0.1583], ["Se", "4c", 0.0649, 0.25, 0.6847], ["O", "4c", 0.2022, 0.25, 0.5388], ["O", "4c", 0.4018, 0.25, 0.911], ["O", "8d", 0.0808, 0.0158, 0.8157]], "relaxed_in": "r²SCAN", "starting_structure": "a measured one from the Crystallography Open Database"}, "values": {"net_doping_per_cm3": [1e+18, 1e+19, 1e+20, 1e+21], "seebeck_coefficient_microvolt_per_K": {"300 K": [740, 542, 345, 161], "600 K": [830, 632, 434, 240], "900 K": [877, 679, 480, 284]}, "seebeck_coefficient_with_scattering_by_density_of_states_microvolt_per_K": {"300 K": [676, 478, 280, 96], "600 K": [775, 577, 379, 186], "900 K": [834, 636, 438, 243]}, "seebeck_coefficient_by_axis_microvolt_per_K": {"a": {"300 K": [784, 585, 389, 209], "600 K": [863, 664, 466, 269], "900 K": [897, 699, 500, 302]}, "b": {"300 K": [742, 543, 346, 157], "600 K": [820, 621, 423, 227], "900 K": [865, 667, 469, 272]}, "c": {"300 K": [720, 522, 325, 148], "600 K": [836, 637, 440, 249], "900 K": [888, 689, 491, 295]}}, "conductivity_over_relaxation_time_1e18_per_ohm_m_s": {"300 K": [0.005, 0.05, 0.49, 4.1], "600 K": [0.0026, 0.026, 0.26, 2.4], "900 K": [0.0018, 0.018, 0.18, 1.7]}, "conductivity_over_relaxation_time_by_axis_1e18_per_ohm_m_s": {"a": {"300 K": [0.0016, 0.016, 0.16, 1.5], "600 K": [0.0012, 0.012, 0.12, 1.2], "900 K": [0.00093, 0.0093, 0.093, 0.9]}, "b": {"300 K": [0.009, 0.09, 0.88, 7.5], "600 K": [0.0045, 0.045, 0.45, 4.1], "900 K": [0.003, 0.03, 0.29, 2.8]}, "c": {"300 K": [0.0044, 0.043, 0.42, 3.2], "600 K": [0.0022, 0.022, 0.21, 2.0], "900 K": [0.0016, 0.016, 0.15, 1.5]}}, "fermi_level_below_the_valence_band_top_eV": {"300 K": [-0.17, -0.11, -0.05, 0.02], "600 K": [-0.4, -0.28, -0.16, -0.04], "900 K": [-0.66, -0.48, -0.3, -0.12]}, "conductivity_mass_in_electron_masses": {"300 K": [5.7, 5.7, 5.8, 6.9], "600 K": [11, 11, 11, 12], "900 K": [16, 16, 16, 16]}, "seebeck_mass_in_electron_masses": {"300 K": [6.7, 6.7, 6.7, 6.8], "600 K": [6.8, 6.8, 6.8, 6.7], "900 K": [6.5, 6.5, 6.5, 6.4]}, "highest_power_factor_over_relaxation_time_1e10_W_per_m_K2_s": {"300 K": 11, "600 K": 14, "900 K": 14}, "doping_at_that_power_factor_per_cm3": {"300 K": 8e+20, "600 K": 1e+21, "900 K": 1e+21}, "seebeck_coefficient_at_that_power_factor_microvolt_per_K": {"300 K": 175, "600 K": 240, "900 K": 284}, "gap_of_these_bands_eV": 4.88}, "ground_state": {"method": "r²SCAN", "program": "dft", "energy_above_hull_meV_per_atom": 0, "magnetic_order": "none"}, "notes_on_the_results": {"notes": ["The holes are so heavy that they may hop rather than move in bands, which the calculation assumes.", "The bands have a gap of 4.88 eV, against a gap of 4.87 eV without spin–orbit coupling.", "Within 0.3 eV of their top, the valence bands have maxima at a point near k = (0.04, 0, 0.31) (2 valleys), at the zone-boundary point k = (0.5, 0, 0.5) (one valley, 0.02 eV lower), at the zone-boundary point k = (0, 0.5, 0.5) (one valley, shared by 2 bands, 0.07 eV lower), at the zone-boundary point k = (0.5, 0, 0) (one valley, shared by 2 bands, 0.08 eV lower) and further off at other points. Here k is in the reciprocal axes of the conventional cell. Valleys with a barrier of under 15 meV between them count as one. Where two bands cross, the interpolation can make the crossing look like a valley.", "The sums count the calculated bands' states within 1.2 eV of the band edges, with BoltzTraP2's limit on the Fermi function's argument (fd._FD_XMAX) set to 60. For the second set, our script finds the mean squared velocity at each energy in bins of 0.005 meV, on up to eight randomly shifted k-meshes.", "BoltzTraP2 interpolated the bands from 414 k-points that symmetry leaves distinct, and misses further points near the edges by about 1 meV. The crystal's lattice planes lie up to 9.0 Å apart, so each k-point near a band edge was put on a line of 16 across the zone, at right angles to those planes. As a check, the sums were repeated with lines of half as many, and with a Fourier series that is smoother from one line to the next, each time with other random shifts. That changes the given tables of Seebeck coefficients and conductivities by 4% or less, with a coefficient's size taken as at least 86 μV/K and at most 500.", "The highest power factor is sought among the dopings of 10¹⁷ to 10²¹ per cm³ that give the coefficient the carriers' own sign, and leave the Fermi level within 0.5 eV of the gap. At 600 and 900 K it is still rising at one of those limits."]}, "run_times": {"this_property": ["r²SCAN+SOC single point with band energies, 3 runs (24 atoms, 24 k-points): from 20 s (bands at 13 k-points) to 49 s (bands at 68 k-points) on 16 vCPUs (AMD EPYC), summing to 1.7 min.", "r²SCAN+SOC single point with band energies, 2 runs (24 atoms, 24 k-points): 3.9 min (bands at 170 k-points) and 4.1 min (bands at 171 k-points) on 16 vCPUs (Intel Xeon).", "BoltzTraP2, band interpolation and Boltzmann transport, 3 runs (24 atoms, 22 bands): from 20 s (414 irreducible k-points) to 28 s (224 irreducible k-points) on 4 vCPUs (AMD EPYC), summing to 68 s.", "BoltzTraP2, band interpolation and search for valleys (24 atoms, 22 bands, 79 irreducible k-points): 4 s on 4 vCPUs (AMD EPYC).", "Together these used 2.7 vCPU-hours."]}}